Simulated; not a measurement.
{"formula": "Y2MnNiAl4", "space_group": "Amm2", "property": "magnetic ground state among collinear orders", "method": {"name": "r²SCAN", "program": "dft", "known_error": "On metals of V to Ni other than oxides and halides in our tests, it told rightly whether a magnet has a net moment or is an antiferromagnet in 82 of 96, made strong magnets' net moments 14% too large on average, and gave moments to 13 of 22 that have no magnetic order. Its competing phases and elements may have used any of our builds. Put on one zero, their energies agreed within 0.13 meV per atom in nine of ten, but about one magnetic run in fifty ended in another state."}, "notes": ["The moments are spins alone, and a site's is that within a sphere whose radius is about 0.4 of its atom's shortest bond.", "A label such as Y1 counts that element's sites, in the structure's order.", "Plain r²SCAN's moments in the antiferromagnetic metals that we tested were about right where the measured ones are large, but 1 to 2 μB too high where those are about 2 μB or less. Plain r²SCAN also gives moments, small or large, to many metals that have no magnetic order."], "caution": "Some of these results are doubtful; see the notes after them.", "structure": {"cell": {"a": 6.837, "b": 4.19, "c": 10.313}, "sites": [["Y", "2a", 0, 0, 0], ["Y", "2b", 0.5, 0, 0.1344], ["Mn", "2a", 0, 0, 0.2779], ["Ni", "2b", 0.5, 0, 0.8574], ["Al", "4c", 0.2042, 0, 0.7173], ["Al", "4c", 0.3121, 0, 0.4178]], "relaxed_in": "r²SCAN", "starting_structure": "a calculated one from the Open Quantum Materials Database"}, "values": {"magnetic_order": "antiferromagnetic", "kind_of_order_is_decided_in_this_method": true, "net_moment_μB_per_formula_unit": 0.0, "site_moments_μB": {"Y1": [0.11, -0.11], "Mn": [3.34, -3.34]}, "list_of_orders": [{"order": "parallel spins", "energy_meV_per_magnetic_atom": 0}, {"order": "the ground state's order (spins opposed in none of the Mn–Mn pairs at 4.14 Å, none at 5.58 Å and all at 6.92 Å)", "energy_meV_per_magnetic_atom": 1.5}, {"order": "spins opposed in none of the Mn–Mn pairs at 4.14 Å, half at 5.58 Å and all at 6.92 Å", "energy_meV_per_magnetic_atom": 33}, {"order": "spins opposed in none of the Mn–Mn pairs at 4.14 Å, all at 5.58 Å and all at 6.92 Å", "energy_meV_per_magnetic_atom": 79}, {"order": "spins opposed in all of the Mn–Mn pairs at 4.14 Å, half at 5.58 Å and all at 6.92 Å", "energy_meV_per_magnetic_atom": 109}]}, "ground_state": {"method": "r²SCAN", "program": "dft", "energy_above_hull_meV_per_atom": 69}, "notes_on_the_results": {"notes": ["By their coarse meshes of k-points, the list's energies can be several meV off.", "Spins are parallel out to 5.57 Å, and opposed in all of the Mn–Mn pairs at 6.84 Å and in all at 8.02 Å. The spins form alternating (100) layers, 6.8 Å apart.", "This is the lowest state found from seven collinear starts. The list's distances and energies, per Mn, are from rougher runs with fewer k-points, on the structure relaxed from parallel spins. With the two compared states relaxed and with the full k-points, this state lies 9.5 meV per Mn below parallel spins. The list leaves out further states, from +90 up.", "This order ends lower than in the list, after a relaxation that strains the crystal by up to 1.3% and shifts atoms by up to 0.05 Å."]}}